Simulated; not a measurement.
{"formula": "SrGe3S4", "space_group": "Pm", "property": "refractive index and optical absorption", "method": {"name": "r²SCAN by independent particles, moved to HSE06's gap, without excitons, local fields, phonons or spin–orbit coupling", "program": "dft", "known_error": "In our tests on 54 crystals with direct gaps over 1.2 eV, it missed the refractive index measured below the gap by 3% on average, while Abbe numbers were about a quarter too high, and absorption near the edge was often only half the measured."}, "notes": ["The onsets share the error of HSE06's gap. In our tests on 150 semiconductors to which it gave 1 to 4 eV, HSE06 missed the measured gap by 0.3 eV on average, and was up to about 1 eV too narrow in ionic ones.", "Coordinates of k are in the reciprocal axes of the conventional cell."], "caution": "Some of these results are doubtful; see the notes after them.", "structure": {"cell": {"a": 4.3, "b": 3.817, "c": 10.921, "beta": 91.49}, "sites": [["Sr", "1a", 0, 0, 0], ["Ge", "1a", 0.1774, 0, 0.5161], ["Ge", "1b", 0.5338, 0.5, 0.7159], ["Ge", "1b", 0.7737, 0.5, 0.2359], ["S", "1a", 0.4273, 0, 0.2316], ["S", "1a", 0.9023, 0, 0.7154], ["S", "1b", 0.4946, 0.5, 0.9287], ["S", "1b", 0.8477, 0.5, 0.4481]], "relaxed_in": "r²SCAN", "starting_structure": "a calculated one from the Open Quantum Materials Database"}, "values": {"refractive_index_at_long_wavelengths": 3.11, "electronic_permittivity": 9.65, "refractive_index_at_589_nm": 3.57, "refractive_index_at_589_nm_by_polarisation": {"at 22° from a": 3.21, "at 24° from c": 3.4, "along b": 4.05}, "birefringence_at_long_wavelengths": 0.328, "birefringence_at_589_nm": 0.847, "abbe_number": null, "onset_of_direct_absorption_at_1_per_μm_eV": 1.23, "onset_above_band_gap_eV": 0.03, "onset_of_direct_absorption_at_10_per_μm_eV": 2.11, "direct_absorption_at_589_nm_per_μm": 10, "efficiency_of_an_ideal_solar_cell_0.5_μm_thick_by_direct_absorption_percent": 31.3}, "ground_state": {"method": "r²SCAN", "program": "dft", "energy_above_hull_meV_per_atom": 103, "magnetic_order": "none"}, "notes_on_the_results": {"notes": ["Every transition is moved up by 0.28 eV, which makes the least direct gap 1.22 eV, as in HSE06. The band gap in HSE06 is 1.20 eV, and without phonons nothing is absorbed between the two.", "The transition across r²SCAN's least direct gap, at a point near k = (0.49, 0, −0.14), is allowed: its Kane energy 2|p|²/m is 1.05 eV, as a mean over polarisations.", "Some polarisation reaches 1 per μm at 1.22 eV, and at 1.44 eV all of them do, a spread of 0.22 eV. The first polarisation lies nearly perpendicular to the bc plane and the last along b, 90° apart.", "Up to 8 eV, the mean ε₂, smoothed, has a peak of 12 at 5.4 eV.", "Light of 589 nm lies above the direct gap, so the index there is the real part of a complex one, which we haven't tested and which can change fast with the wavelength. The mean index rises by 0.2446 from 656 to 486 nm, for an Abbe number of 10.5, which doesn't count, since the crystal absorbs at or near those wavelengths.", "Sunlight (AM1.5G) offers 39.9 mA/cm² above the band gap of 1.20 eV, of which a film 500 nm thick on a mirror, with no reflection at its front, absorbs 37.6. With only the radiative loss of a perfect absorber with that gap, a film's efficiency would be 31.3%.", "The remaining notes are on the crystal's structure and ground state.", "At its size, the gap in r²SCAN is typically 20 to 40% too narrow, by our tests, and can be under half the real one."]}, "run_times": {"this_property": ["HSE06 single point with band energies (8 atoms, 96 k-points, bands at 5 k-points): 32 s on 16 vCPUs (AMD EPYC).", "r²SCAN single point with independent-particle optics, 2 runs (8 atoms, 100 k-points): 16 s (1 k-point for the optics, 18 empty bands) and 4.3 min (40 empty bands) on 4 vCPUs (AMD EPYC).", "Together these used 27 vCPU-minutes."]}}